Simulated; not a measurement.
{"formula": "Na3PuBr6", "space_group": "R3", "property": "refractive index and optical absorption", "method": {"name": "r²SCAN+rVV10 by independent particles, moved to HSE06's gap, without excitons, local fields, phonons or spin–orbit coupling", "program": "dft", "known_error": "We have no test on magnets, and in our tests on 54 other crystals with direct gaps over 1.2 eV, it missed the refractive index measured below the gap by 3% on average."}, "notes": ["Spin–orbit coupling, which is left out, splits a partly filled f shell, and may change the gap and this spectrum markedly.", "The onsets share the error of HSE06's gap. We have no test on such magnets, and in our tests on four magnetic dioxides of actinides HSE06 missed the measured gap by 0.3 eV on average.", "Coordinates of k are in the reciprocal axes of the conventional cell.", "The remaining notes are on the crystal's structure and ground state.", "A partly filled 5f shell has several states in r²SCAN, and a calculation can end in one that is up to 0.1 eV per atom above the lowest, with another gap and another ranking of the magnetic orders.", "r²SCAN puts the filled 5f levels of plutonium too high and the empty ones too low, so the real gap may be much wider than r²SCAN's, as it was by 1.5 to 2 eV in our tests of three dioxides.", "With spin–orbit coupling a gap in r²SCAN+rVV10 is usually too narrow, so it needn't be nearer the real one than the gap without.", "r²SCAN+rVV10 can choose the wrong magnetic order, or give one to a crystal that really has none."], "caution": "Some of these results are doubtful; see the notes after them.", "structure": {"cell": {"a": 7.309, "c": 19.954}, "sites": [["Na", "3a", 0, 0, 0], ["Na", "3a", 0, 0, 0.1939], ["Na", "3a", 0, 0, 0.4942], ["Pu", "3a", 0, 0, 0.6873], ["Br", "9b", 0.0271, 0.3465, 0.7629], ["Br", "9b", 0.0253, 0.6643, 0.2627]], "relaxed_in": "r²SCAN+rVV10", "starting_structure": "a calculated one from the Alexandria database"}, "values": {"refractive_index_at_long_wavelengths": 1.68, "electronic_permittivity": 2.84, "refractive_index_at_589_nm": 1.71, "birefringence_at_long_wavelengths": 0.004, "birefringence_at_589_nm": 0.005, "abbe_number": 43, "onset_of_direct_absorption_at_1_per_μm_eV": 5.39, "onset_above_band_gap_eV": 1.91, "onset_of_direct_absorption_at_10_per_μm_eV": 5.46, "direct_absorption_at_589_nm_per_μm": 0, "efficiency_of_an_ideal_solar_cell_0.5_μm_thick_by_direct_absorption_percent": 0.1}, "ground_state": {"method": "r²SCAN+rVV10", "program": "dft", "energy_above_hull_meV_per_atom": 24, "magnetic_order": "ferromagnetic", "kind_of_order_is_decided_in_this_method": false}, "notes_on_the_results": {"notes": ["Every transition is moved up by 2.42 eV, which makes the least direct gap 3.53 eV, as in HSE06. The band gap in HSE06 is 3.48 eV, and without phonons nothing is absorbed between the two.", "The transition across r²SCAN+rVV10's least direct gap, at the zone-boundary point k = (0.5, 0, 0.5), is forbidden or nearly so: its Kane energy 2|p|²/m is under 0.01 eV. No transition at that point up to 3.0 eV higher has a mean Kane energy of 1 eV.", "Direct absorption that is under 1 per μm, but can still matter in a thick piece, begins at the least direct gap of 3.53 eV.", "Some polarisation reaches 1 per μm at 3.83 eV, but from 3.88 to 5.38 eV none does, and only at 5.41 eV do they all. By axis, it is first reached at 5.40 eV across c and 3.83 eV along c. In between, the strongest absorption falls back to 0.00 per μm, at 4.62 eV.", "Up to 11 eV, the mean ε₂, smoothed by 0.1 eV, has peaks of 0.45 at 5.5 eV, 1.1 at 6.3 eV, 3.0 at 8.3 eV and 3.7 at 9.1 eV.", "The shift exceeds the gap that it corrects, so the strength of the absorption near the edge is uncertain. Where that absorption is strong, the index is uncertain too, even at long wavelengths. In a magnet one shift for all transitions is crude, and those within an ion's own shell, which colour many such crystals, are missing. Its magnetic order, with its orbitals, has less symmetry than the given structure, and so adds to any difference between polarisations. Domains, or warmth, would average that part out. With Pu, spin–orbit coupling could lower the edge by anything from almost nothing to about 1.2 eV, and no value from this spectrum is corrected for that. If p, d or f levels of Pu form a band edge, spin–orbit coupling mixes them, which can brighten a weak or forbidden transition, though not one that parity forbids, and can shrink the spread between polarisations. r²SCAN+rVV10 misplaces the f levels of Pu, so the transitions from or to them are unreliable.", "The order of its spins splits polarisations that the given structure makes alike, so the spread of the onsets is unsure, and the birefringence may owe something to that order.", "A weaker band lies below the main absorption, and the onset at 1 per μm may be either's.", "The remaining notes are on the crystal's structure and ground state.", "The ground state's moments on plutonium are the spins alone, without the orbital moments that spin–orbit coupling brings. The real moments on plutonium, and their order, may be quite different, or they may vanish.", "The magnetic order is undecided, since the lowest states are too close to rank with confidence.", "A distortion to a lower symmetry shifts atoms by up to 0.02 Å, which is averaged out in the structure that is given."]}, "run_times": {"this_property": ["HSE06 single point with band energies, 2 runs (10 atoms, 3×3×3 k-mesh, bands at 9 k-points, spin-polarised): 7.4 to 8.8 min each on 16 vCPUs (Intel Xeon).", "PBEsol+U single point, 3 runs (10 atoms, 12 k-points, spin-polarised): 13 to 55 s each on 4 vCPUs (Intel Xeon), summing to 93 s.", "PBEsol+U search for the lowest filling of the orbitals (10 atoms, 12 k-points, spin-polarised, light settings): 2.3 min on 4 vCPUs (Intel Xeon).", "r²SCAN+rVV10 single point with independent-particle optics, 2 runs (10 atoms, 5×5×5 k-mesh, spin-polarised): 9.7 min (1 k-point for the optics, 29 empty bands) and 22 min (66 empty bands, k·p interpolation between the k-points) on 16 vCPUs (Intel Xeon).", "Together these used 13 vCPU-hours."]}}